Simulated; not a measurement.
{"formula": "Hf2Co3Si5", "space_group": "Cmc2_1", "property": "relaxed structure and formation energy", "method": {"name": "r²SCAN", "program": "dft", "known_error": "On alloys and other crystals with few anions or none in our tests, it missed measured formation enthalpies by 0.05 eV per atom and volumes by 1.5% on average. Its competing phases and elements may have used any of our builds. Put on one zero, their energies agreed within 0.13 meV per atom in nine of ten, but about one magnetic run in fifty ended in another state."}, "notes": ["A learned potential took the relaxation's first steps, and DFT finished it. No distortion of lower symmetry was looked for, except any that an order of spins or orbitals brings, so the crystal may be unstable against one.", "The values with spin–orbit coupling rest on a further run, with no atom moved. All the others leave it out.", "The hull is built from a list of measured and predicted phases of these elements, in the same method. Most of those were relaxed by a learned potential and then loosely by DFT, which in a few left the potential's cell as it was.", "In our tests the cohesive energies of 22 transition metals missed by 0.4 eV per atom on average, and a compound carries its elements' errors in proportion.", "The states at the Fermi level are averaged over about 0.1 eV.", "A label such as Hf1 counts that element's sites, in the structure's order.", "The formation energy is relative to hcp Hf, ferromagnetic fcc Co (lower in r²SCAN than its usual form) and diamond Si.", "Our list of phases has no other structure of this formula, so none was compared.", "r²SCAN puts the magnetic metals Cr, Fe and Co too low in energy beside many of their compounds, so one that has been made can seem unstable, most of all where that element is among its competing phases. In our tests, the formation energies of CoSb, Co₂P, Zr₂Co, HfCo₂, FeGe, FeSi and Cr₃Si lay about 0.1 to 0.2 eV per atom above measured ones, but those of Pt's alloys with Cr or Fe (CrPt₃, FePt, FePt₃ and Fe₃Pt) lay about as far below."], "structure": {"cell": {"a": 3.812, "b": 22.441, "c": 6.236}, "sites": [["Hf", "4a", 0, 0.0238, 0], ["Hf", "4a", 0, 0.3259, 0.011], ["Co", "4a", 0, 0.1072, 0.2649], ["Co", "4a", 0, 0.2766, 0.4773], ["Co", "4a", 0, 0.4469, 0.2271], ["Si", "4a", 0, 0.0954, 0.6288], ["Si", "4a", 0, 0.2048, 0.1896], ["Si", "4a", 0, 0.2163, 0.7806], ["Si", "4a", 0, 0.3795, 0.5236], ["Si", "4a", 0, 0.4484, 0.8447]], "relaxed_in": "r²SCAN", "before_relaxation": {"source": "a calculated one from the Alexandria database", "space_group": "Cmc2_1", "cell": {"a": 3.853, "b": 22.564, "c": 6.258}, "sites": [["Hf", "4a", 0, 0.0236, 0], ["Hf", "4a", 0, 0.3257, 0.0121], ["Co", "4a", 0, 0.1074, 0.2647], ["Co", "4a", 0, 0.2768, 0.4825], ["Co", "4a", 0, 0.447, 0.2244], ["Si", "4a", 0, 0.0961, 0.6323], ["Si", "4a", 0, 0.2056, 0.1954], ["Si", "4a", 0, 0.2148, 0.7847], ["Si", "4a", 0, 0.3801, 0.5201], ["Si", "4a", 0, 0.4488, 0.8413]]}}, "values": {"formation_energy_eV_per_atom": -0.613, "energy_above_hull_meV_per_atom": 47, "cohesive_energy_eV_per_atom": 5.64, "band_gap_eV": 0.0, "states_at_fermi_level_per_eV_per_atom": 0.27, "unenhanced_sommerfeld_coefficient_mJ_per_K2_per_mol_of_atoms": 0.64, "density_g_per_cm3": 8.39, "volume_Å3_per_atom": 13.34, "magnetic_order": "none", "formation_energy_with_spin_orbit_eV_per_atom": -0.613, "band_gap_with_spin_orbit_eV": 0.0, "states_at_fermi_level_with_spin_orbit_per_eV_per_atom": 0.27, "dimensions_of_bonding": 3, "is_polar": true, "nearest_neighbours_Å": {"Co–Si": 2.22, "Hf–Co": 2.5, "Hf–Si": 2.7}, "neighbours": {"Hf1": "6 Co at 2.50 to 3.29 Å, 8 Si at 2.73 to 2.94 Å and 2 Hf at 3.30 Å", "Hf2": "9 Si at 2.70 to 2.94 Å and 6 Co at 2.87 to 3.11 Å", "Co1": "6 Si at 2.24 to 2.45 Å and 4 Hf (1 at 2.50, 2 at 2.87 and 1 at 3.29 Å)", "Co2": "7 Si at 2.27 to 2.41 Å and 3 Hf (2 at 2.99 and 1 at 3.11 Å)", "Co3": "5 Si (2 at 2.22, 2 at 2.39 and 1 at 2.46 Å) and 5 Hf (2 at 2.64, 2 at 2.94 and 1 at 3.03 Å)", "Si1": "3 Co (2 at 2.22 and 1 at 2.28 Å), 4 Hf (2 at 2.70, 1 at 2.79 and 1 at 2.82 Å) and 2 Si at 2.78 Å", "Si2": "4 Co (1 at 2.24, 2 at 2.36 and 1 at 2.41 Å), 5 Si (1 at 2.56, 2 at 2.66 and 2 at 2.88 Å) and 3 Hf (2 at 2.85 and 1 at 2.94 Å)", "Si3": "3 Co (2 at 2.27 and 1 at 2.33 Å), 3 Si (1 at 2.56 and 2 at 2.66 Å) and 3 Hf (2 at 2.71 and 1 at 2.85 Å)", "Si4": "4 Co (1 at 2.33, 1 at 2.39 and 2 at 2.45 Å), 1 Si at 2.53 Å and 2 Hf at 2.89 Å [2 more Si at 2.88 Å]", "Si5": "4 Co (2 at 2.33, 1 at 2.39 and 1 at 2.46 Å), 3 Si (1 at 2.53 and 2 at 2.78 Å) and 5 Hf (2 at 2.73 and 3 at 2.94 Å)"}, "shortest_distances_of_other_pairs_Å": {"Co–Co": 3.66}, "lowest_mixture_of_other_formulas": [{"formula": "Hf4Co4Si7", "space_group": "I4/mmm", "share_of_atoms": 0.75, "formation_energy_eV_per_atom": -0.736, "structure_is_from": "the Materials Project"}, {"formula": "CoSi2", "space_group": "Fm-3m", "share_of_atoms": 0.15, "formation_energy_eV_per_atom": -0.401, "structure_is_from": "the Materials Project"}, {"formula": "CoSi", "space_group": "P2_13", "share_of_atoms": 0.1, "formation_energy_eV_per_atom": -0.479, "structure_is_from": "the Materials Project"}], "energy_above_that_mixture_meV_per_atom": 47}, "notes_on_the_results": {"notes": ["The relaxed crystal is itself among the listed phases, one from Alexandria.", "No lower state came from starting with parallel or opposed spins.", "Its electrons could fill whole bands, but these overlap the next by at least 1.79 eV."]}, "run_times": {"relaxation_and_ground_state": ["The learned potential PET-OMat, first guess at the structure, which DFT may not use (20 atoms): 8 s on 4 vCPUs (Intel Xeon).", "r²SCAN single point, 2 runs (20 atoms): 18 s (120 k-points, light settings) and 32 s (40 k-points, spin-polarised) on 4 vCPUs (AMD EPYC).", "r²SCAN single point, 9 runs (20 atoms): from 13 s (120 k-points, spin-polarised, light settings) to 37 s (360 k-points) on 16 vCPUs, summing to 2.9 min.", "r²SCAN relaxation (20 atoms, 144 k-points, 7 steps): 25 s on 16 vCPUs (AMD EPYC).", "r²SCAN single point with band energies (20 atoms, 160 k-points, bands at 186 k-points): 62 s on 16 vCPUs (Intel Xeon).", "r²SCAN single point with density of states (20 atoms, 100 k-points, 800-point k-mesh for the density of states): 28 s on 16 vCPUs (AMD EPYC).", "r²SCAN+SOC single point with density of states (20 atoms, 100 k-points, 800-point k-mesh for the density of states): 1.8 min on 16 vCPUs (AMD EPYC).", "Together these used 1.8 vCPU-hours."]}}